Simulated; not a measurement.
{"formula": "Tl2PuBr2Cl4", "space_group": "C2/m", "property": "magnetic ground state among collinear orders", "method": {"name": "r²SCAN+rVV10", "program": "dft", "known_error": "On compounds of Ce, Yb and the actinides in our tests, it told rightly whether a magnet has a net moment or is an antiferromagnet in 29 of 41, and gave moments to 30 of 43 that have no magnetic order."}, "notes": ["The moments are spins alone, and a site's is that within a sphere whose radius is about 0.4 of its atom's shortest bond.", "The values with spin–orbit coupling rest on a further run, with no atom moved and the spins started along c. All the others leave it out. A small change in an actinide's spin doesn't show that the coupling matters little.", "A partly filled 5f shell has several states in r²SCAN, and a calculation can end in one that is up to 0.1 eV per atom above the lowest, with another gap and another ranking of the magnetic orders.", "The moments on plutonium are the spins alone, without the orbital moment, which opposes the spin and is usually as large or larger. The real moments on plutonium, and their order, may be quite different, or they may vanish.", "r²SCAN puts the filled 5f levels of plutonium too high and the empty ones too low, so the real gap may be much wider than r²SCAN's, as it was by 1.5 to 2 eV in our tests of three dioxides."], "caution": "Some of these results are doubtful; see the notes after them.", "structure": {"cell": {"a": 13.249, "b": 7.069, "c": 7.339, "beta": 126.68}, "sites": [["Tl", "4i", 0.2353, 0, 0.7668], ["Pu", "2a", 0, 0, 0], ["Br", "4i", 0.2565, 0, 0.3311], ["Cl", "8j", 0.0386, 0.2504, 0.7901]], "relaxed_in": "r²SCAN+rVV10", "starting_structure": "a calculated one from the Alexandria database"}, "values": {"magnetic_order": "ferromagnetic", "kind_of_order_is_decided_in_this_method": false, "net_moment_μB_per_formula_unit": 4.0, "magnetisation_T": 0.17, "site_moments_μB": {"Pu": 3.87, "Br": -0.03}, "with_spin_orbit": {"sizes_of_spin_moments_μB": {"Pu": 3.68}, "net_spin_moment_μB_per_formula_unit": 3.86}, "without_it_on_the_same_k_points": {"sizes_of_spin_moments_μB": {"Pu": 3.87}, "net_spin_moment_μB_per_formula_unit": 4.0}, "list_of_orders": [{"order": "spins opposed in all of the Pu–Pu pairs at 7.07 Å, half at 7.22 Å and all at 7.34 Å", "energy_meV_per_magnetic_atom": -0.4}, {"order": "spins opposed in none of the Pu–Pu pairs at 7.07 Å, all at 7.22 Å and all at 7.34 Å", "energy_meV_per_magnetic_atom": -0.3}, {"order": "spins opposed in none of the Pu–Pu pairs at 7.07 Å, none at 7.22 Å and all at 7.34 Å", "energy_meV_per_magnetic_atom": -0.2}, {"order": "spins opposed in all of the Pu–Pu pairs at 7.07 Å, half at 7.22 Å and none at 7.34 Å", "energy_meV_per_magnetic_atom": -0.2}, {"order": "parallel spins", "energy_meV_per_magnetic_atom": 0}]}, "ground_state": {"method": "r²SCAN+rVV10", "program": "dft", "energy_above_hull_meV_per_atom": 16}, "notes_on_the_results": {"notes": ["By their coarse meshes of k-points, the list's energies can be several meV off.", "The magnetic order is undecided, since the lowest states are too close to rank with confidence. One of them has opposed spins and no net moment, and the values are for another. The spins lie 7.1 Å or more apart and hardly couple, so they would be paramagnetic at all but the lowest temperatures.", "This is the lowest state found from ten collinear starts. The list's distances and energies, per Pu, are from rougher runs with fewer k-points, on the structure relaxed from parallel spins. With the full k-points, and relaxed only where that promised a gain, the best other state lies 0.1 meV per Pu higher. The gap depends on the order: in r²SCAN+rVV10 and on the same k-points, another state, with opposed spins and no net moment, has a gap that is 0.06 eV wider. In the rougher runs, an opposed order at +0.3 meV per Pu has a gap in r²SCAN+rVV10 that is 0.13 eV wider than parallel spins'. The list leaves out further states, from +0.3 up."]}}